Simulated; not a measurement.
{"formula": "Zr2ON2", "space_group": "P1", "property": "band gap", "method": {"name": "HSE06, without phonons or spin–orbit coupling, but for the values that name the coupling", "program": "dft", "known_error": "In our tests on 150 semiconductors to which it gave 1 to 4 eV, HSE06 missed the measured gap by 0.3 eV on average, and was up to about 1 eV too narrow in ionic ones."}, "notes": ["HSE06's band edges were sought on its k-mesh, at points where the ground state's bands lie at or near their edges, and where its own levels pointed to a narrower gap. So a place that symmetry doesn't fix is usually taken from those bands, and is only rough.", "Coordinates of k are in the reciprocal axes of the conventional cell."], "caution": "The crystal's structure or ground state is in some doubt; see the notes after the results.", "structure": {"cell": {"a": 8.772, "b": 8.79, "c": 8.79, "alpha": 109.54, "beta": 109.58, "gamma": 109.24}, "sites": [["Zr", "1a", 0, 0, 0], ["Zr", "1a", 0.0068, 0.5084, 0.5048], ["Zr", "1a", 0.0382, 0.2218, 0.7487], ["Zr", "1a", 0.2224, 0.6781, 0.959], ["Zr", "1a", 0.2477, 0.9625, 0.7192], ["Zr", "1a", 0.256, 0.4627, 0.2156], ["Zr", "1a", 0.2833, 0.2532, 0.4573], ["Zr", "1a", 0.4656, 0.7121, 0.6812], ["Zr", "1a", 0.5044, 0.4338, 0.9285], ["Zr", "1a", 0.5115, 0.9443, 0.4224], ["Zr", "1a", 0.5323, 0.2202, 0.2489], ["Zr", "1a", 0.7083, 0.185, 0.9609], ["Zr", "1a", 0.7449, 0.46, 0.706], ["Zr", "1a", 0.7537, 0.9701, 0.2119], ["Zr", "1a", 0.799, 0.7573, 0.4739], ["Zr", "1a", 0.9705, 0.7193, 0.1848], ["O", "1a", 0.2194, 0.7083, 0.2242], ["O", "1a", 0.2398, 0.1971, 0.6708], ["O", "1a", 0.4912, 0.9791, 0.6772], ["O", "1a", 0.5199, 0.6975, 0.4498], ["O", "1a", 0.7074, 0.6977, 0.1775], ["O", "1a", 0.7987, 0.2406, 0.2464], ["O", "1a", 0.9835, 0.2445, 0.9767], ["O", "1a", 0.9979, 0.7444, 0.9459], ["N", "1a", 0.0168, 0.9573, 0.7511], ["N", "1a", 0.0247, 0.9988, 0.2609], ["N", "1a", 0.0262, 0.7348, 0.4419], ["N", "1a", 0.2036, 0.4568, 0.4345], ["N", "1a", 0.267, 0.743, 0.7593], ["N", "1a", 0.285, 0.2324, 0.202], ["N", "1a", 0.3017, 0.4817, 0.9908], ["N", "1a", 0.4823, 0.2053, 0.9818], ["N", "1a", 0.4821, 0.9363, 0.1691], ["N", "1a", 0.5148, 0.1959, 0.4905], ["N", "1a", 0.523, 0.5135, 0.7274], ["N", "1a", 0.7228, 0.9309, 0.9422], ["N", "1a", 0.7367, 0.5029, 0.4732], ["N", "1a", 0.773, 0.4391, 0.959], ["N", "1a", 0.7863, 0.0122, 0.4854], ["N", "1a", 0.9814, 0.425, 0.7029]], "relaxed_in": "r²SCAN", "starting_structure": "a calculated one from the Materials Project"}, "values": {"band_gap_eV": 2.75, "gap_type": "indirect, but nearly direct", "valence_top_at": "near k = (0.2, 0.2, −0.2)", "conduction_bottom_at": "Γ", "least_direct_gap_eV": 2.77, "least_direct_gap_at": "Γ", "band_gap_with_spin_orbit_eV": 2.75}, "ground_state": {"method": "r²SCAN", "program": "dft", "energy_above_hull_meV_per_atom": 6, "band_gap_eV": 2.05, "magnetic_order": "none"}, "notes_on_the_results": {"notes": ["At their nearest, the two edges' k-points lie 0.25 Å⁻¹ apart.", "Spin–orbit coupling doesn't change the gap in r²SCAN on this structure, and so is taken not to change HSE06's.", "The remaining notes are on the crystal's structure and ground state.", "The crystal lies 6 meV per atom above another structure of this formula, one from the Materials Project in space group P1 too but with its atoms arranged differently."]}, "run_times": {"this_property": ["HSE06 single point with band energies (40 atoms, 3×3×3 k-mesh, bands at 8 k-points): 77 s on 32 vCPUs (Intel Xeon).", "r²SCAN+SOC single point with band energies (40 atoms, 3×3×3 k-mesh, with a search for the band edges over many further k-points): 5.6 min on 16 vCPUs (Intel Xeon).", "Together these used 2.2 vCPU-hours.", "Of these, the runs added for a study of the band edges with spin–orbit coupling (methods run: r²SCAN+SOC) used 89 vCPU-minutes.", "A calculation may also rest on runs that weren't added for it."]}}